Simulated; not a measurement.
{"formula": "Ce6TiSi2S14", "space_group": "P3", "property": "magnetic ordering temperature, exchange couplings and magnons", "method": {"name": "r²SCAN fit to collinear orders' energies, with a classical Monte Carlo", "program": "The DFT code and UppASD 6.0.2", "known_error": "On insulators in our tests, it came within a quarter of the measured ordering temperature for 8 of 17, and was mostly too high."}, "notes": ["These values belong to the calculated collinear order, which may well not be the real one, and another order would have others.", "The couplings are from the energies of collinear orders, with the relaxed crystal held. 22 runs were made, in cells of up to 46 atoms. The k-meshes have 18 to 36 points.", "The Curie–Weiss temperature is much rougher than an ordering temperature, and can have the wrong sign where couplings compete.", "An element's sites are numbered as they come in the structure.", "The remaining notes are on the crystal's structure and ground state.", "r²SCAN leaves the 4f electron of trivalent Ce at the Fermi level, which can make an insulator a metal. A partly filled 4f shell has several states in r²SCAN, and a calculation can end in one that is up to 0.1 eV per atom above the lowest.", "Beside the open 4f shell of trivalent Ce, Eu or Yb, the gap in r²SCAN usually opens at the 4f levels, and was 4 to 8 times too narrow in our tests on five oxides.", "r²SCAN can choose the wrong magnetic order, or give one to a crystal that really has none."], "caution": "Some of these results are doubtful; see the notes after them.", "structure": {"cell": {"a": 10.258, "c": 5.771}, "sites": [["Ce", "3d", 0.1254, 0.3564, 0], ["Ce", "3d", 0.3579, 0.2326, 0.5031], ["Ti", "1a", 0, 0, 0.2693], ["Si", "1b", "1/3", "2/3", 0.4125], ["Si", "1c", "2/3", "1/3", 0.9197], ["S", "1b", "1/3", "2/3", 0.776], ["S", "1c", "2/3", "1/3", 0.2832], ["S", "3d", 0.0822, 0.2404, 0.5038], ["S", "3d", 0.1136, 0.5884, 0.274], ["S", "3d", 0.2405, 0.1554, 0.0315], ["S", "3d", 0.5241, 0.1138, 0.7809]], "relaxed_in": "r²SCAN", "starting_structure": "a guess, made by putting other elements into another crystal's structure, and relaxing or resizing it with learned potentials"}, "values": {"curie_temperature_K": null}, "ground_state": {"method": "r²SCAN", "program": "dft", "energy_above_hull_meV_per_atom": 0, "magnetic_order": "ferromagnetic", "kind_of_order_is_decided_in_this_method": false}, "notes_on_the_results": {"notes": ["Those differ slightly, which adds to the error of any difference between the runs, and can by itself fail a check.", "Because of the f moments of Ce, none of the figures below is given as a value.", "They are fitted to E = −Σ J e·e over pairs of unit vectors, so a positive J favours parallel spins. There are 16 couplings, out to 5.8 Å, which take in those of longer bonds. Of the couplings, 8 are too small to tell from none, and taken as none. The fit has no separate term for one bond within that reach, at 5.77 Å, so its coupling is either missing or taken in by others. The fit misses the energies by 0.62 meV per spin, where those energies span 26 meV per spin. With only 7 of the couplings it misses by 1.2, so the others may be standing in for something else, and the results are rough. The spins are Ce1 1.0, Ce2 1.0 and Ti 2.0 μB, by the orders' net moments. Spin–orbit coupling is left out, and the functional describes the f moments of Ce badly, so what follows may be far from the truth.", "The chief couplings in meV, each with the first atom's number of such neighbours: Ce2–Ti +16.5 (1 at 3.50 Å), +1.4 (1 at 5.47 Å); Ce1–Ti +10.0 (1 at 3.57 Å), +2.6 (1 at 5.30 Å); Ce1–Ce2 −2.0 (1 at 4.33 Å), +2.0 (1 at 5.58 Å); Ce2–Ce2 −1.6 (2 at 5.59 Å); Ce1–Ce1 −1.9 (2 at 5.77 Å).", "All of one atom's couplings add up to: Ce1 +8.75, Ce2 +14.8, Ti +91.1 meV.", "In the model this order is stable against every small turn, so no spiral, canting or other order lies lower.", "In a classical Monte Carlo (UppASD) it orders at 40 K, against 140 K in mean field. The Curie–Weiss temperature is +133 K for these classical spins.", "Magnons, by UppASD's linear spin-wave theory without anisotropy: their band is 124 meV wide, and the stiffness D of ħω = Dq² is 50 meV Å², the geometric mean of three principal values that run from 36 to 59. That is an exchange stiffness A of 0.30 pJ/m.", "With the same couplings, quantum spins that all had one S would have mean-field and Curie–Weiss temperatures (S + 1)/S times as large as these classical ones. But the model's moments differ in size, and if the real spins do too, no such factor holds.", "The remaining notes are on the crystal's structure and ground state.", "The magnetic order is undecided, since the lowest states are too close to rank with confidence."]}, "run_times": {"this_property": ["r²SCAN single point, 9 runs (spin-polarised): from 12 min (23 atoms, 36 k-points) to 37 min (46 atoms, 18 k-points) on 16 vCPUs, summing to 3.4 h.", "r²SCAN single point, with its SCF unconverged, 2 runs (23 atoms, 36 k-points, spin-polarised): 11 to 18 min each on 16 vCPUs.", "r²SCAN single point, 13 runs (spin-polarised): from 77 s (46 atoms, 18 k-points) to 5.2 min (46 atoms, 3×3×3 k-mesh) on 16 vCPUs, summing to 42 min.", "UppASD, classical Heisenberg Monte Carlo temperature scan with the model's ground state and spin waves (7 spins and 24 couplings per cell, supercells of some thousands of spins): 18 s on 16 vCPUs (AMD EPYC).", "Together these used 74 vCPU-hours."]}}